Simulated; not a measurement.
{"formula": "CoNiAs4", "space_group": "P2/m", "property": "surface energy and work function", "of": {"face": "(1 1 0)", "termination": "2 As, with CoNi at 0.54 Å beneath it as cut"}, "method": {"name": "r²SCAN on a slab", "program": "dft", "known_error": "In our r²SCAN tests, work functions were 0.2 eV too low on average and up to 0.7 (37 faces of 16 crystals), and five elements' mean surface energies within 21% of measurement; compounds' are untested."}, "notes": ["The slab has no spin, so any moment that Co or Ni would take up at the face is left out.", "The surface stress is rough: in our test on one face of a metal, it went from 0.8 to 1.9 N/m with the mesh and the thickness.", "The cut breaks 5.8 Co–As (2.35 Å) and 5.8 Ni–As (2.38 Å) bonds per nm², for the two new faces together.", "The slab is bare and stoichiometric. A learned potential (PET-OMat) chose its cut and starting positions, from which r²SCAN relaxed it, with its middle held. A reconstruction may have been missed, and no other thickness was tried.", "The remaining notes are on the crystal's structure and ground state.", "r²SCAN puts the magnetic metals Cr, Fe and Co too low in energy beside many of their compounds, so one that has been made can seem unstable, most of all where that element is among its competing phases."], "structure": {"cell": {"a": 4.881, "b": 3.36, "c": 5.794, "beta": 90.1}, "sites": [["Co", "1a", 0, 0, 0], ["Ni", "1h", 0.5, 0.5, 0.5], ["As", "2m", 0.1927, 0, 0.3645], ["As", "2n", 0.3006, 0.5, 0.8715]], "relaxed_in": "r²SCAN", "starting_structure": "a calculated one from the Materials Project", "slab": {"atoms": 30, "thickness_A": 13.8, "surface_cell": {"a": 5.79, "b": 5.93, "gamma": 89.9}}}, "values": {"surface_energy_J_per_m2": 0.86, "work_function_eV": 5.11, "tensile_surface_stress_averaged_over_directions_N_per_m": -0.2, "outer_atoms_move_out_from_slab_middle_A": {"As": -0.2}}, "ground_state": {"method": "r²SCAN", "program": "dft", "energy_above_hull_meV_per_atom": 14, "magnetic_order": "none"}, "run_times": {"this_property": ["The learned potential PET-OMat, first guess at the structure, which DFT may not use (6 atoms): 8 s on 4 vCPUs (AMD EPYC).", "The learned potential PET-OMat, screening and relaxations of candidate slabs, 3 runs (at most 112 atoms): from 77 s (1 face) to 3.4 min (13 faces) on 16 vCPUs, summing to 6.2 min.", "r²SCAN relaxation in a fixed cell, 3 runs (cell with vacuum): from 68 s (36 atoms, 36 k-points, 5 steps) to 1.8 min (30 atoms, 49 k-points, 6 steps) on 16 vCPUs, summing to 4.2 min.", "r²SCAN single point, 6 runs: from 18 s (6 atoms, 2,400 k-points) to 1.7 min (36 atoms, 108 k-points, cell with vacuum) on 16 vCPUs, summing to 5.7 min.", "Together these used 4.3 vCPU-hours.", "These runs were for 3 cuts of its faces together."]}}